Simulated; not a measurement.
{"formula": "GdB6", "space_group": "Pm-3m", "property": "relaxed structure and ground state", "method": {"name": "PBE", "program": "VASP 6.6.1", "in_general": "The crystal is relaxed with density functional theory in VASP, a plane-wave PAW code, using PBE, a GGA functional, with spin. DFT starts from a learned potential's guess (PET-MAD or PET-OMat) where that lies near the starting structure, and from the starting structure too where the guess goes far. A few collinear magnetic orders are tried wherever a moment survives, and the relaxation keeps the starting symmetry unless such an order lowers it. All this is at 0 K, for perfectly ordered crystals, without zero-point energy, spin–orbit coupling, a Hubbard U or long-range dispersion forces. VASP gives the energies, forces and stresses, and our own optimiser moves the atoms and the cell, with the stress corrected for the finite cutoff."}, "caution": "Some of these results are doubtful; see the notes after them.", "values": {"volume_Å3_per_atom": 9.94, "density_g_per_cm3": 5.3, "formation_energy_eV_per_atom": -0.463, "band_gap_eV": 0.0, "magnetic_order": "antiferromagnetic", "net_spin_moment_μB_per_formula_unit": 0.0, "largest_atomic_spin_moment_μB": 6.77}, "structure": {"cell": {"a": 4.114}, "sites": [["Gd", "1a", 0, 0, 0], ["B", "6f", 0.1992, 0.5, 0.5]], "relaxed_in": "PBE", "starting_structure": "a measured one from the Crystallography Open Database", "before_relaxation": {"space_group": "Pm-3m", "cell": {"a": 4.112}, "sites": [["Gd", "1a", 0, 0, 0], ["B", "6f", 0.207, 0.5, 0.5]]}}, "measured": ["Measured at an unlisted temperature: a = 4.112 Å (Comptes Rendus Hebdomadaires des Seances de l'Academie des Sciences 234, 2621, 1952; COD 1009053). The relaxed volume is 0.1% larger. In the measured cell, the relaxed fractional coordinates put every atom within 0.04 Å of its measured place."], "notes_on_the_results": {"notes": ["Relaxed GdB₆: space group Pm-3m, 7 atoms in the primitive cell, 9.94 Å³ per atom, 5.30 g/cm³", "Neighbours: Gd has 24 B at 3.02 Å. B has 5 B (1 at 1.64 and 4 at 1.75 Å) and 4 Gd at 3.02 Å.", "Formation energy: −0.463 eV per atom, from hcp Gd (space group P6_3/mmc, antiferromagnetic in PBE, unlike the real metal) and α-rhombohedral B (space group R-3m).", "Magnetism: undecided, since the lowest states are too close to rank with confidence. One has a net moment of 6.7 μB per formula unit, and the results here are for another, which is antiferromagnetic, with no net moment. Spins are opposed in 2/3 of the Gd–Gd pairs at 4.11 Å and in 2/3 at 5.82 Å. The spins form alternating (110) layers, 2.9 Å apart. The moments within atomic spheres, whose radii are about 0.4 of each atom's shortest bond and so grow with it, are Gd ±6.77 μB.", "This is the lowest state found from four collinear starts. On the structure relaxed from parallel spins, rougher runs with fewer k-points give the states these energies in meV per Gd, by the share of Gd–Gd pairs that are opposed: this order (2/3 at 4.11 Å), −3.1; parallel, 0; all at 4.11 Å, +4.8; 1/3 at 4.11 Å, +11.6. With the full k-points, and relaxed only where that promised a gain, this state lies 5.6 meV per Gd below parallel spins. This order promised next to none, so its structure is the one to which the parallel start relaxed.", "Band gap (PBE): none, so it is a metal. Its electrons could fill whole bands, but these overlap the next by at least 1.79 eV. The density of states at the Fermi level, averaged over about 0.1 eV, is 0.26 per eV per atom."]}, "run_times": {"this_calculation": ["VASP, PBE single point, 9 runs (spin-polarised): from 17 s (7 atoms, 432 k-points, light settings) to 84 s (14 atoms, 432 k-points) on 16 vCPUs, summing to 6.3 min.", "The learned potential PET-OMat, finite-difference Hessian to precondition DFT's relaxation (7 atoms): 9 s on 4 vCPUs (AMD EPYC).", "VASP, PBE relaxation (7 atoms, 250 k-points, spin-polarised, 3 steps): 43 s on 16 vCPUs (Intel Xeon).", "VASP, PBE single point with band energies (14 atoms, 432 k-points, bands at 108 k-points, spin-polarised): 3.9 min on 16 vCPUs (Intel Xeon).", "Together these used 2.9 vCPU-hours."]}}